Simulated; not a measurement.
{"formula": "Sr2CrRuO6", "space_group": "C2/m", "property": "band gap and magnetic moments under pressure", "method": {"name": "r²SCAN+U (U = 1 eV on Cr), from cells of slightly less and more volume with the shape and atoms relaxed, at 0 K", "program": "dft", "known_error": "In our tests of r²SCAN on nine mostly stiff crystals without moments, the gap's dE/d ln V was on average 1.0 eV from the measured one and its dE/dP 7 meV per GPa, though a soft crystal's error per GPa can be many times that, and those tests say nothing of a magnet's slopes."}, "notes": ["The remaining notes are on the crystal's structure and ground state.", "r²SCAN+U can choose the wrong magnetic order, or give one to a crystal that really has none."], "caution": "Some of these results are doubtful; see the notes after them.", "values": {"gap_slope_with_pressure_meV_per_GPa": -13.5, "gap_slope_with_log_volume_eV": 2.43, "least_direct_gap_slope_with_log_volume_eV": 1.0, "log_moment_slope_with_log_volume": 0.5, "hydrostatic_bulk_modulus_GPa": 179}, "structure": {"cell": {"a": 9.524, "b": 5.493, "c": 5.522, "beta": 125.43}, "sites": [["Sr", "4i", 0.2501, 0, 0.7492], ["Cr", "2a", 0, 0, 0], ["Ru", "2d", 0, 0.5, 0.5], ["O", "4i", 0.2508, 0, 0.2141], ["O", "8j", 0.0189, 0.2507, 0.2698]], "relaxed_in": "r²SCAN+U (U = 1 eV on Cr)", "starting_structure": "a calculated one from the Alexandria database"}, "ground_state": {"method": "r²SCAN+U", "program": "dft", "energy_above_hull_meV_per_atom": 0, "band_gap_eV": 0.98, "magnetic_order": "ferrimagnetic"}, "notes_on_the_results": {"notes": ["With 2% less and more volume (steps of 0.02 in ln V), and the shape and atoms relaxed, in the same magnetic order, the pressure changes by +3.75 and −3.43 GPa, which is a bulk modulus of 179 GPa. Each 1% of volume changes a by 0.34%, b by 0.34% and c by 0.31%, and the angles too.", "The r²SCAN+U gap changes by −50 meV when squeezed and by +47 meV when stretched, so dE/d ln V is 2.43 eV and dE/dP is −13.5 meV per GPa.", "The least direct gap changes by −19 meV when squeezed and by +21 meV when stretched, so its dE/d ln V is 1.00 eV and its dE/dP is −5.6 meV per GPa.", "The integral of the spin density's size, which is 0.55 μB per atom, changes by −1.02% when squeezed and by +0.97% when stretched, so d ln m/d ln V is 0.50.", "Its elastic constants didn't settle whether the structure is mechanically stable, and these results are for it with its symmetry kept.", "A slope of under 1 eV in the volume is within the method's error, so even its sign is unsure.", "The remaining notes are on the crystal's structure and ground state.", "The crystal's relaxation began in space group P2_1/c with 20 atoms in the primitive cell, and ended within 0.03 Å of the higher symmetry of space group C2/m.", "The crystal has moments on Ru, which has no U, and in our tests on such compounds the gap in r²SCAN+U was typically a third of HSE06's.", "The ground state leaves out spin–orbit coupling, which is strong on Ru, and can change or remove the moments, and with them the order and any gap."]}, "run_times": {"this_property": ["r²SCAN+U relaxation in a fixed cell, 7 runs (20 atoms, 150 k-points, spin-polarised): from 33 s (1 step) to 81 s (4 steps) on 16 vCPUs (Intel Xeon), summing to 5.5 min.", "r²SCAN+U single point, 2 runs (10 atoms, spin-polarised): 10 s (7×7×7 k-mesh) and 15 s (300 k-points) on 16 vCPUs (Intel Xeon).", "r²SCAN+U single point with band energies, 3 runs (10 atoms, spin-polarised): from 15 s (7×7×7 k-mesh, bands at 83 k-points) to 18 s (300 k-points, bands at 68 k-points) on 16 vCPUs (Intel Xeon), summing to 48 s.", "Together these used 1.8 vCPU-hours."]}}